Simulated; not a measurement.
{"formula": "Fr2TiF6", "space_group": "P-3m1", "property": "relaxed structure and formation energy", "method": {"name": "r²SCAN+U (U = 1.4 eV on Ti)", "program": "dft", "known_error": "On oxides and halides with a U in our tests, it missed measured formation enthalpies by 0.03 eV per atom and volumes by 1% on average."}, "notes": ["A learned potential took the relaxation's first steps, and DFT finished it. No distortion of lower symmetry was looked for, except any that an order of spins or orbitals brings, so the crystal may be unstable against one.", "The values with spin–orbit coupling rest on a further run, with no atom moved. All the others leave it out.", "The hull is built from a list of measured and predicted phases of these elements, in the same method. Most of those were relaxed by a learned potential and then loosely by DFT, which in a few left the potential's cell as it was.", "The energies of the metals with a U, and of O₂, F₂ and Cl₂, each have a shift that is fitted to measured formation enthalpies.", "In our tests on fluorides of Cr and Co, the method favoured the metal's higher valence by about 0.2 eV per metal atom, which bears on the energy above the hull.", "The formation energy is relative to bcc Fr (a calculated form, as the solid has never been made), Ti's fitted energy and F₂'s fitted energy.", "Nearly all the compounds of Fr from which the hull is built are copies of like elements' compounds, so a missing competing phase is likelier than usual.", "Francium has no stable isotope, so this crystal is radioactive.", "In our tests on five chlorides and bromides, the gap in r²SCAN with a U was up to 1.5 eV too narrow. We have tested no fluoride, whose gap may be several eV too narrow.", "With spin–orbit coupling a gap in r²SCAN+U is usually too narrow, so it needn't be nearer the real one than the gap without."], "values": {"formation_energy_eV_per_atom": -3.488, "energy_above_hull_meV_per_atom": 0, "band_gap_eV": 5.63, "gap_is_direct": true, "least_direct_gap_eV": 5.63, "density_g_per_cm3": 5.71, "volume_Å3_per_atom": 19.63, "magnetic_order": "none", "formation_energy_with_spin_orbit_eV_per_atom": -3.488, "band_gap_with_spin_orbit_eV": 5.35, "least_direct_gap_with_spin_orbit_eV": 5.35, "dimensions_of_bonding": 3, "is_polar": false, "nearest_neighbours_Å": {"Ti–F": 1.88, "Fr–F": 3.22}, "neighbours": {"Fr": "12 F (6 at 3.22, 3 at 3.26 and 3 at 3.33 Å) [distorted FrF₁₂ anticuboctahedron]", "Ti": "6 F at 1.88 Å [TiF₆ octahedron]", "F": "1 Ti at 1.88 Å and 4 Fr (2 at 3.22, 1 at 3.26 and 1 at 3.33 Å)"}, "shortest_distances_of_other_pairs_Å": {"Fr–Ti": 3.97}, "lowest_mixture_of_other_formulas": [{"formula": "Fr3TiF7", "space_group": "P4/mbm", "share_of_atoms": 0.611, "formation_energy_eV_per_atom": -3.365, "structure_is_by_analogy": true}, {"formula": "FrTiF5", "space_group": "Imm2", "share_of_atoms": 0.389, "formation_energy_eV_per_atom": -3.488, "structure_is_by_analogy": true}], "energy_above_that_mixture_meV_per_atom": -75}, "structure": {"cell": {"a": 6.347, "c": 5.064}, "sites": [["Fr", "2d", "1/3", "2/3", 0.2999], ["Ti", "1a", 0, 0, 0], ["F", "6i", 0.1417, 0.8583, 0.7917]], "relaxed_in": "r²SCAN+U (U = 1.4 eV on Ti)", "before_relaxation": {"source": "a guess, made by putting other elements into another crystal's structure, with its cell estimated from like compounds, by learned potentials and a fit to DFT's volumes", "space_group": "P-3m1", "cell": {"a": 6.257, "c": 5.092}, "sites": [["Fr", "2d", "1/3", "2/3", 0.3023], ["Ti", "1a", 0, 0, 0], ["F", "6i", 0.1458, 0.8542, 0.7901]]}}, "notes_on_the_results": {"notes": ["Another structure of this formula, one built by analogy with a form of Na₂TiF₆, in space group P321, lies 29 meV per atom above the crystal.", "The relaxed crystal is itself among the listed phases, one built by analogy with a form of Cs₂TiF₆.", "No moments survive from a start with parallel spins.", "Occupations of the d shells' natural orbitals, out of 1 for each spin, with U = 1.4 eV on Ti: Ti, 0.26 × 2, 0.16 × 2, 0.15 in both spins.", "The band gap is direct, at Γ. The conduction bands are as low at L, to within 0.01 eV."]}, "run_times": {"relaxation_and_ground_state": ["The learned potential PET-MAD, first guess at the structure, which DFT may not use (9 atoms): 14 s on 4 vCPUs (Intel Xeon).", "r²SCAN+U single point, 3 runs (9 atoms): from 11 s (36 k-points) to 35 s (80 k-points, spin-polarised) on 4 vCPUs (Intel Xeon), summing to 65 s.", "r²SCAN+U relaxation (9 atoms, 80 k-points, 6 steps): 54 s on 4 vCPUs (Intel Xeon).", "r²SCAN+U single point with band energies, 2 runs (9 atoms, 243 k-points): 21 s (bands at 15 k-points) and 31 s (bands at 52 k-points) on 4 vCPUs (Intel Xeon).", "r²SCAN+U+SOC single point with band energies (9 atoms, 36 k-points, bands at 7 k-points): 82 s on 4 vCPUs (Intel Xeon).", "r²SCAN+U+SOC single point with band energies (9 atoms, 36 k-points, with a search for the band edges over many further k-points): 1.9 min on 16 vCPUs (Intel Xeon).", "Together these used 49 vCPU-minutes."]}}